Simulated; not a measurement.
{"formula": "HfNiRhAu", "space_group": "Pmmm", "property": "Bader charges", "method": {"name": "r²SCAN, with Bader's analysis of the density", "program": "our DFT code", "known_error": "In our tests on over 100 crystals, our DFT code's and VASP's mean charges of an element differed by 0.01 e in the median, and by about 0.3 e at most, in perchlorates, where our DFT code's match a calculation with all the electrons."}, "notes": ["A Bader charge is not an oxidation state: in a salt it's usually smaller, and in an alloy it also counts how the atoms share the space.", "Our own script averages the atoms' charges, and gives any maximum of the density on a bond between two like atoms of a non-metal or metalloid to those atoms.", "Electrons between the atoms, as in an electride, count as an atom's unless the density has a maximum there.", "The values leave out spin–orbit coupling."], "structure": {"cell": {"a": 3.726, "b": 3.911, "c": 4.14}, "sites": [["Hf", "1a", 0, 0, 0], ["Ni", "1d", 0.5, 0, 0.5], ["Rh", "1f", 0.5, 0.5, 0], ["Au", "1g", 0, 0.5, 0.5]], "relaxed_in": "r²SCAN", "starting_structure": "a calculated one from the Alexandria database"}, "values": {"mean_charges_e": {"Hf": 1.8, "Ni": -0.19, "Rh": -0.71, "Au": -0.9}, "mean_basin_volumes_Å3": {"Hf": 12.1, "Ni": 12.5, "Rh": 16.8, "Au": 18.9}}, "ground_state": {"method": "r²SCAN", "program": "our DFT code", "energy_above_hull_meV_per_atom": 0, "magnetic_order": "none"}, "run_times": {"this_property": ["Our DFT code, r²SCAN single point with Bader charges (4 atoms, 3,432 k-points): 40 s on 4 vCPUs (AMD EPYC)."]}}